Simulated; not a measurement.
{"formula": "Cs2CuNbSe4", "space_group": "Fddd", "property": "relaxed structure and ground state", "method": {"name": "optB88-vdW", "program": "VASP 6.6.1", "in_general": "The crystal is relaxed with density functional theory in VASP, a plane-wave PAW code, using optB88-vdW, a nonlocal van der Waals functional, with spin. DFT starts from a learned potential's guess (PET-MAD or PET-OMat) where that lies near the starting structure, and from the starting structure too where the guess goes far. A few collinear magnetic orders are tried wherever a moment survives, and the relaxation keeps the starting symmetry unless such an order lowers it. All this is at 0 K, for perfectly ordered crystals, without zero-point energy, spin–orbit coupling or a Hubbard U. VASP gives the energies, forces and stresses, and our own optimiser moves the atoms and the cell, with the stress corrected for the finite cutoff."}, "structure": {"origin_choice": 2, "cell": {"a": 5.821, "b": 14.493, "c": 25.305}, "sites": [["Cs", "16g", 0.125, 0.125, 0.446], ["Cu", "8a", 0.125, 0.125, 0.125], ["Nb", "8b", 0.125, 0.125, 0.625], ["Se", "32h", 0.1196, 0.2786, 0.9301]], "relaxed_in": "optB88-vdW", "starting_structure": "a measured one from the Crystallography Open Database", "before_relaxation": {"space_group": "Fddd", "origin_choice": 2, "cell": {"a": 5.804, "b": 14.486, "c": 25.418}, "sites": [["Cs", "16g", 0.125, 0.125, 0.4469], ["Cu", "8a", 0.125, 0.125, 0.125], ["Nb", "8b", 0.125, 0.125, 0.625], ["Se", "32h", 0.1181, 0.2796, 0.9292]]}}, "values": {"volume_Å3_per_atom": 33.35, "density_g_per_cm3": 4.59, "formation_energy_eV_per_atom": -1.052, "band_gap_eV": 1.66, "least_direct_gap_eV": 1.98, "magnetic_order": "none"}, "measured": ["Measured at 293 K: a = 5.804 Å, b = 14.486 Å and c = 25.418 Å (Rumpf et al., European Journal of Solid State and Inorganic Chemistry 34, 1187, 1997; COD 4030903). The relaxed volume is 0.1% smaller. In the measured cell, the relaxed fractional coordinates put every atom within 0.03 Å of its measured place."], "notes_on_the_results": {"notes": ["Relaxed Cs₂CuNbSe₄: space group Fddd, 16 atoms in the primitive cell, 33.35 Å³ per atom, 4.59 g/cm³", "Neighbours: Cs has 8 Se (2 at 3.66, 4 at 3.71 and 2 at 3.89 Å). Cu has 4 Se at 2.47 Å and 2 Nb at 2.91 Å [CuSe₄ tetrahedron]. Nb has 4 Se at 2.43 Å and 2 Cu at 2.91 Å [NbSe₄ tetrahedron]. Se has 1 Nb at 2.43 Å, 1 Cu at 2.47 Å (Nb–Se–Cu 73°) and 4 Cs (1 at 3.66, 2 at 3.71 and 1 at 3.89 Å).", "Formation energy: −1.052 eV per atom, from bcc Cs (space group Im-3m), fcc Cu (space group Fm-3m), bcc Nb (space group Im-3m) and trigonal Se (space group P3_121).", "Magnetism: no moments survive from a start with parallel spins.", "Band gap (optB88-vdW): 1.66 eV, indirect, from a point near k = (0.6, 0, 0) to Γ. The least direct gap is 1.98 eV, at a point near k = (0.55, 0, 0). Here k is in the reciprocal axes of the conventional cell."]}, "run_times": {"this_calculation": ["VASP, optB88-vdW single point, 2 runs (16 atoms): 84 s (12 k-points, spin-polarised, light settings) and 2.5 min (40 k-points) on 32 vCPUs (AMD EPYC).", "The learned potential PET-OMat, finite-difference Hessian to precondition DFT's relaxation (16 atoms): 12 s on 4 vCPUs (AMD EPYC).", "VASP, optB88-vdW relaxation (16 atoms, 12 k-points, 5 steps): 6.6 min on 32 vCPUs (AMD EPYC).", "VASP, optB88-vdW single point with band energies (16 atoms, 20 k-points, bands at 87 k-points): 5.3 min on 32 vCPUs (AMD EPYC).", "Together these used 8.4 vCPU-hours."]}}